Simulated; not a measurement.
{"formula": "CsCu2F5", "space_group": "P2_1/c", "property": "magnetic ordering temperature, exchange couplings and magnons", "method": {"name": "r²SCAN+U (U = 3 eV on Cu) fit to collinear orders' energies, with a classical Monte Carlo", "program": "The DFT code and UppASD 6.0.2", "known_error": "Our tests had too few crystals with such spins to give its error."}, "notes": ["The couplings are from the energies of collinear orders, with the relaxed crystal held. 11 runs were made, in cells of up to 32 atoms. The k-meshes have 24 points.", "The Curie–Weiss temperature is much rougher than an ordering temperature, and can have the wrong sign where couplings compete.", "With the same couplings, quantum spins S would have mean-field and Curie–Weiss temperatures (S + 1)/S times as large as these classical ones.", "With a U the couplings and magnons may still be too strong. Classical spins order too low, which can hide that in the temperature.", "An element's sites are numbered as they come in the structure.", "The remaining notes are on the crystal's structure and ground state.", "In our tests on five chlorides and bromides, the gap in r²SCAN with a U was up to 1.5 eV too narrow. We have tested no fluoride, whose gap may be several eV too narrow.", "r²SCAN+U can choose the wrong magnetic order, or give one to a crystal that really has none."], "values": {"neel_temperature_K": null}, "structure": {"cell": {"a": 7.129, "b": 7.395, "c": 11.025, "beta": 122.15}, "sites": [["Cs", "4e", 0.1233, 0.0275, 0.3808], ["Cu", "2a", 0, 0, 0], ["Cu", "2b", 0.5, 0, 0], ["Cu", "4e", 0.4968, 0.2323, 0.7631], ["F", "4e", 0.1892, 0.0278, 0.9281], ["F", "4e", 0.1934, 0.221, 0.1533], ["F", "4e", 0.1988, 0.6761, 0.6469], ["F", "4e", 0.4261, 0.5236, 0.2566], ["F", "4e", 0.4793, 0.7481, 0.5286]], "relaxed_in": "r²SCAN+U (U = 3 eV on Cu)", "starting_structure": "a measured one from the Crystallography Open Database"}, "ground_state": {"method": "r²SCAN+U", "program": "dft", "energy_above_hull_meV_per_atom": 0, "magnetic_order": "antiferromagnetic"}, "notes_on_the_results": {"notes": ["Without a U, this fit gave KCuF₃ five times its measured temperature, so with spins on Cu none of the figures below is given as a value.", "They are fitted to E = −Σ J e·e over pairs of unit vectors, so a positive J favours parallel spins. There are 7 couplings, out to 5.5 Å, which take in those of longer bonds. Of the couplings, 2 are too small to tell from none, and taken as none. The fit misses the energies by 0.07 meV per spin, where those energies span 25 meV per spin. The spins are Cu1 1.0, Cu2 1.0 and Cu3 1.0 μB, by the orders' net moments.", "The chief couplings in meV, each with the first atom's number of such neighbours and how their spins lie: Cu2–Cu3 −0.26 (2 at 3.12 Å, parallel); Cu1–Cu3 −4.6 (2 at 3.56 Å, opposed), +0.31 (2 at 3.73 Å, parallel); Cu1–Cu2 −8.2 (2 at 3.56 Å, opposed); Cu3–Cu3 −12.4 (2 at 3.71 Å, opposed).", "All of one atom's couplings add up to: Cu1 +26.2, Cu2 +15.8, Cu3 +29.4 meV. In such a sum each counts as positive where it favours this order. In the model, parallel spins lie 25 meV per spin above this order, with the structure held.", "In the model this order is stable against every small turn, so no spiral, canting or other order lies lower.", "In a classical Monte Carlo (UppASD) it orders at 47 K, against 106 K in mean field. The Curie–Weiss temperature is −97 K for these classical spins.", "Magnons, by UppASD's linear spin-wave theory without anisotropy: their band is 59 meV wide, and long waves travel at 18 km/s in the fastest direction and 5.8 in the slowest."]}, "run_times": {"this_property": ["r²SCAN+U single point, 11 runs (32 atoms, 24 k-points, spin-polarised): 18 to 30 s each on 16 vCPUs (AMD EPYC), summing to 4.3 min.", "UppASD, classical Heisenberg Monte Carlo temperature scan with the model's ground state and spin waves (8 spins and 20 couplings per cell, supercells of some thousands of spins): 39 s on 16 vCPUs (AMD EPYC).", "Together these used 80 vCPU-minutes."]}}